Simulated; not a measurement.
{"formula": "Rb2Y2NpS6", "space_group": "C2/m", "property": "band gap", "method": {"name": "HSE06, without phonons or spin–orbit coupling", "program": "dft", "known_error": "We have no test on such magnets, and in our tests on four magnetic dioxides of actinides HSE06 missed the measured gap by 0.3 eV on average."}, "notes": ["Whether the gap is direct is judged in the zone of the magnetic cell, which is twice as large as the crystal's primitive cell and folds its bands.", "Spin–orbit coupling, which is left out, splits a partly filled f shell, and may change this gap markedly.", "The remaining notes are on the crystal's structure and ground state.", "A partly filled 5f shell has several states in r²SCAN, and a calculation can end in one that is up to 0.1 eV per atom above the lowest, with another gap and another ranking of the magnetic orders.", "The ground state's moments on neptunium are the spins alone, without the orbital moments that spin–orbit coupling brings. The real moments on neptunium, and their order, may be quite different, or they may vanish.", "r²SCAN puts the filled 5f levels of neptunium too high and the empty ones too low, so the real gap may be much wider than r²SCAN's.", "r²SCAN+rVV10 can choose the wrong magnetic order, or give one to a crystal that really has none."], "values": {"band_gap_eV": 3.04, "gap_type": "direct", "least_direct_gap_eV": 3.04, "band_gap_with_spin_orbit_eV": null}, "structure": {"cell": {"a": 6.939, "b": 12.005, "c": 8.094, "beta": 106.87}, "sites": [["Rb", "4g", 0, 0.1689, 0], ["Y", "4h", 0, 0.3338, 0.5], ["Np", "2c", 0, 0, 0.5], ["S", "4i", 0.2634, 0, 0.3111], ["S", "8j", 0.2276, 0.1648, 0.6889]], "relaxed_in": "r²SCAN+rVV10", "starting_structure": "a calculated one from the Alexandria database"}, "ground_state": {"method": "r²SCAN+rVV10", "program": "dft", "energy_above_hull_meV_per_atom": 3, "band_gap_eV": 1.52, "band_gap_with_spin_orbit_eV": 1.36, "magnetic_order": "antiferromagnetic"}, "notes_on_the_results": {"notes": ["HSE06 with spin–orbit coupling isn't set up here for magnets. The change that the coupling makes in r²SCAN+rVV10 would leave a gap of 2.88 eV, but what it does to this partly filled shell there needn't hold in HSE06."]}, "run_times": {"this_property": ["HSE06 single point with band energies, 2 runs (22 atoms, 12 k-points, bands at 7 k-points, spin-polarised): 7.2 to 8.1 min each on 32 vCPUs (Intel Xeon).", "PBEsol+U single point, 2 runs (22 atoms, 6 k-points, spin-polarised): 26 s to 1.9 min each on 4 vCPUs (Intel Xeon).", "PBEsol+U single point (22 atoms, 6 k-points, spin-polarised): 36 s on 16 vCPUs (AMD EPYC).", "PBEsol+U search for the lowest filling of the orbitals (22 atoms, 6 k-points, spin-polarised, light settings): 2.9 min on 4 vCPUs (Intel Xeon).", "Together these used 8.7 vCPU-hours."]}}